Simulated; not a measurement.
{"formula": "RbSb2", "space_group": "C2/m", "property": "point defect", "of": {"defect": "O on Sb's site", "site": ["Sb", "4i", 0.4331, 0, 0.1847]}, "method": {"name": "DD-RSH-CAM supercell at one k-point, with the atoms held where r²SCAN+rVV10 left them after a search in PBEsol, and corrected for its size", "program": "VASP 6.6.1, with our DFT code for the band gap and the permittivities, and pydefect 0.10.1 for the correction", "known_error": "Seventeen donors' levels were 0.19 eV from measured ones on average, but the six deeper than 0.1 eV were 0.4 off and the worst 1.7."}, "notes": ["Charges from +1 to −1 were calculated, in a supercell of 48 atoms whose images lie 12.0 Å apart. There, at one mean-value k-point, away from Γ, VASP relaxed eleven defect structures with PBEsol, and then, with r²SCAN+rVV10, the best at each charge that the defect held. A relaxation stops, often at its first step in the second functional, once it is predicted to gain under 4 meV more in the first or 8 meV in the second, and that gain is counted. One that runs out of steps may have up to 50 meV left. The size correction (after Kumagai and Oba) uses a static permittivity of 7.3 to 12.7 by axis. Of two sites it is on the one that is lowest at a charge of +1, by 0.58 eV in PBEsol. Its other charges were started only there, and on another site its levels may differ.", "VASP then ran DD-RSH-CAM on four of the defect's structures and on the perfect cell, with the atoms held. Those are the states that were stable in r²SCAN or might become so, and the hybrid hasn't tested any other charge. The valence-band top is the perfect cell's highest level, moved by r²SCAN's step from its k-point to the true top, and the gap of 1.1 eV is DD-RSH-CAM's by our DFT code. These values leave out spin–orbit coupling, which narrows the ground state's gap by 0.05 eV. DD-RSH-CAM's share of exact exchange falls from 100% at short range to 12% at long range, which is the inverse of the crystal's electronic permittivity, and is half way between at 0.4 Å.", "Only the nearest neighbours are listed, so longer bonds may be left out.", "The remaining notes are on the crystal's structure and ground state.", "Without spin–orbit coupling, a narrow gap in r²SCAN+rVV10 of a compound of Sb, Te, Hg or Tl can be too wide as well as too narrow."], "caution": "Some of these results are doubtful; see the notes after them.", "structure": {"cell": {"a": 13.911, "b": 4.166, "c": 8.592, "beta": 105.25}, "sites": [["Rb", "4i", 0.1637, 0, 0.1993], ["Sb", "4i", 0.0968, 0, 0.6093], ["Sb", "4i", 0.4331, 0, 0.1847]], "relaxed_in": "r²SCAN+rVV10", "starting_structure": "a calculated one from the Materials Project"}, "values": {"host_band_gap_eV": 1.1, "stable_charges": [1, 0, -1], "transition_levels": [{"charges": "+1/0", "above_valence_band_eV": null, "below_conduction_band_eV": null}, {"charges": "0/-1", "above_valence_band_eV": null, "below_conduction_band_eV": null}]}, "ground_state": {"method": "r²SCAN+rVV10", "program": "our DFT code", "energy_above_hull_meV_per_atom": 0, "magnetic_order": "none"}, "notes_on_the_results": {"notes": ["A carrier is widely spread in the hybrid. In so small a cell its exchange with itself and the size correction then make its level too deep, so that isn't settled. In our tests such acceptors came out 0.15 to 0.35 eV deeper than measured.", "As the Fermi level rises through the gap, the defect's charge goes from +1 to 0, then −1. (+1/0) isn't settled, and came out 0.16 eV above the valence-band top and 0.93 eV below the conduction-band bottom. (0/−1) isn't settled, and came out 0.20 eV above the valence-band top and 0.89 eV below the conduction-band bottom.", "Counting from the valence-band top, the study from r²SCAN+rVV10's energies, in HSE06's gap of 0.9 eV, has (0/−1) shallow, about 0.082 eV from the valence-band top by a hydrogen-like model.", "At a charge of +1, it has 2 Sb at 2.09 Å, where Sb had 2 Sb at 2.83 Å, and lies 1.1 Å off the site. At a charge of 0, with one unpaired electron and 55% of the atoms' spin on six Sb, it has 1 Sb at 1.93 Å, where Sb had 2 Sb at 2.83 Å (of which 1 Sb is now 3.92 Å away), and lies 1.3 Å off the site, and one Sb atom has moved 1.0 Å towards the defect's site. At a charge of −1, it has 1 Sb at 1.94 Å, where Sb had 2 Sb at 2.83 Å (of which 1 Sb is now 3.91 Å away), and lies 1.3 Å off the site, and one Sb atom has moved 1.0 Å towards the defect's site.", "At a charge of 0, DD-RSH-CAM leaves a force of 1.2 eV/Å, net of any in the perfect cell, on an atom, so that state might gain up to some tenths of an eV by relaxing. At a charge of 0 a carrier has a wide orbital, which in so small a cell gains up to 0.18 eV too much by exchange with itself, so it may be bound that much less."]}, "run_times": {"this_property": ["Our DFT code, r²SCAN DFPT permittivity and Born charges with their ground state (6 atoms, 120 k-points, 605-point k-mesh for the density and further k-points of its own for the field's response): 53 s on 16 vCPUs (AMD EPYC).", "Our DFT code, RPA@r²SCAN dielectric matrix at one q-point with its ground state (6 atoms, 3 k-points, 1,002 empty bands, 150 eV screening cutoff): 12 s on 16 vCPUs (AMD EPYC).", "Our DFT code, DD-RSH-CAM single point (6 atoms, 80 k-points): 68 s on 16 vCPUs (AMD EPYC).", "Our DFT code, DD-RSH-CAM's screened stand-in single point with band energies (6 atoms, 80 k-points, bands at 4 k-points): 5.4 min on 16 vCPUs (Intel Xeon).", "Our DFT code, r²SCAN single point, 2 runs (6 atoms): 6 s (36 k-points) and 29 s (200 k-points) on 4 vCPUs.", "Our DFT code, r²SCAN single point with band energies (6 atoms, 120 k-points, bands at 168 k-points): 10 s on 16 vCPUs (AMD EPYC).", "Our DFT code, r²SCAN single point with band energies (6 atoms, 120 k-points, bands at 35 k-points): 13 s on 4 vCPUs (AMD EPYC).", "Our DFT code, HSE06 single point with band energies (6 atoms, 80 k-points, bands at 4 k-points): 2.6 min on 16 vCPUs (AMD EPYC).", "Our DFT code, r²SCAN single point with band energies (6 atoms, 96 k-points, bands at 4 k-points): 10 s on 4 vCPUs (AMD EPYC).", "Our DFT code, r²SCAN DFPT Γ-point phonons, permittivity and Born charges with their ground state (6 atoms, 120 k-points, 605-point k-mesh for the density and further k-points of its own for the field's response): 52 s on 16 vCPUs (AMD EPYC).", "pydefect, finite-size charge corrections, 12 runs: 2 s each on 4 vCPUs (AMD EPYC), summing to 24 s.", "Its runs, timed or not, include those on the perfect crystal, and the semilocal search for the defect's structures."]}}